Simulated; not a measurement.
{"material": "amorphous In₂Ti₂O₇ on GaN", "family": "amorphous insulators on GaN and silicon carbide", "design": {"channel": "GaN", "host": "Ti", "guest": "In", "share": 0.5, "nitrogen": 0}, "what": "band alignment of amorphous In₂Ti₂O₇ on GaN(0001)", "method": "The line-up is the mean of 10 stacks in r²SCAN, and the insulator's edges are the median of 6 vibrating cells in dielectric-dependent PBE0. All were quenched with the learned potential PET-MAD. The channel's edges are HSE06's, with spin–orbit coupling. The code is our DFT code, but for the channel's lattice and spin–orbit shift and the permittivity, which are VASP's. The interfaces are abrupt, with no interlayer. A stack has a gap if r²SCAN gives it over 0.3 eV at its one k-point. The others are averaged in, and the barriers are unsound if they are the majority. The optical permittivity is from r²SCAN in VASP.", "check_against_measurements": {"summary": "Barriers for holes were compared with 18 photoemission values from three groups, mostly of simple oxides on GaN. A change of insulator within one group's values was 0.63 eV off, against 1.03 eV for predicting no change, but among the metal oxides alone it was hardly better than predicting no change. Barriers for electrons failed the same check (1.6 eV off, no better than no change), and oxynitrides, the interface's own dipole and the other properties are unchecked.", "properties": {"barrier for holes": {"bar": "missed, with an error in a change of 0.63 eV, where 0.5 was allowed and predicting no change gives 1.03", "least_change_taken_as_resolved": "0.65 eV"}}, "failed": {"barrier for electrons": "an error in a change of 1.63 eV, against a bar of 0.50 and 1.60 for predicting no change"}}, "known_limit": "Against 12 measured cases on GaN and SiC, ten of this method's conduction edges were within about 0.8 eV, as often high as low. MgO's was about 3 eV too low, and that of an oxide of Al and Ti 1.5 eV too high. So a change in the barrier for electrons between insulators was no better than predicting none.", "caveats": ["By our own rule, a cell is partly crystallised if its cations' strongest Bragg peak is over half a perfect crystal's. Glassy ones have 0.15 to 0.4 of it, and some lie between.", "The hybrid's gaps of these glasses can miss those of real films by about 2 eV either way. Silica's is 9.9 eV against a measured 8.9 (Afanas'ev and Stesmans, 2000), and MgO's barriers on GaN are 2.3 eV for holes and 0.1 for electrons, against a measured 1.2 and 2.8 (Supardan and colleagues, 2019)."], "against_photoemission": "This very pair wasn't compared. In the check's TiO₂ on GaN, the insulator's conduction edge over the channel's valence edge is 0.53 eV above one group's measured value, and the barrier for holes is 0.34 eV above one group's measured value. This design may miss by another amount.", "percent_of_stacks_with_a_gap": 100.0, "channel_gap_ev": 3.154, "values": {"electron_barrier_ev": 0.222, "hole_barrier_ev": 1.027, "insulator_gap_ev": 4.403, "density_g_cm3": 5.03, "optical_permittivity": 4.481}, "standard_errors_of_sampling": {"electron_barrier_ev": 0.09, "hole_barrier_ev": 0.056, "insulator_gap_ev": 0.08, "density_g_cm3": 0.052, "optical_permittivity": 0.051}, "partly_crystallised_but_counted_with_the_rest": {"stacks": "0 of 10", "cells_of_the_glass": "0 of 6"}, "definitions": "The barrier for holes is the channel's valence edge less the insulator's, and that for electrons is the insulator's conduction edge less the channel's. By our own rule, the glass's valence edge passes over one filled level for every 20 anions, which in oxides usually puts it 0.2 to 0.7 eV under the highest, and with nitrogen can put it further. Its conduction edge passes over up to as many empty levels that are spread over fewer than ten atoms.", "run_times": ["r²SCAN and HSE06 on the channel's crystal in our DFT code (4 atoms): 11 s on 16 vCPUs (Intel Xeon).", "melt, quench and vibrations of the glass with PET-MAD, 6 runs (110 atoms): 2,303 to 4,123 s each on 4 vCPUs (AMD EPYC).", "r²SCAN relaxation of the glass in our DFT code, 6 runs (110 atoms): 194 to 642 s each on 16 vCPUs (AMD EPYC).", "levels of the glass in our DFT code, once with HSE06 and twice with dielectric-dependent PBE0, 6 runs (110 atoms): 297 to 494 s each on 16 vCPUs (AMD EPYC).", "melt and quench of the insulator on the channel with PET-MAD, 10 runs (287 atoms): 981 to 1,920 s each on 16 vCPUs (AMD EPYC, Intel Xeon).", "r²SCAN relaxation of the stack in our DFT code, 10 runs (377 atoms): 489 to 1,010 s each on 16 vCPUs (Intel Xeon)."]}